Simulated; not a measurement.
{"formula": "ScMg4Rh5", "space_group": "P4/mmm", "property": "Bader charges", "method": {"name": "r²SCAN, with Bader's analysis of the density", "program": "our DFT code", "known_error": "In our tests on over 100 crystals, our DFT code's and VASP's mean charges of an element differed by 0.01 e in the median, and by about 0.3 e at most, in perchlorates, where our DFT code's match a calculation with all the electrons."}, "notes": ["Sites are numbered by element in the order of the structure's list, and are given only where an element's atoms differ by 0.05 e or more.", "A Bader charge is not an oxidation state: in a salt it's usually smaller, and in an alloy it also counts how the atoms share the space.", "Our own script averages the atoms' charges, and gives any maximum of the density on a bond between two like atoms of a non-metal or metalloid to those atoms.", "Electrons between the atoms, as in an electride, count as an atom's unless the density has a maximum there."], "structure": {"cell": {"a": 3.129, "c": 15.434}, "sites": [["Sc", "1a", 0, 0, 0], ["Mg", "2g", 0, 0, 0.2052], ["Mg", "2g", 0, 0, 0.4012], ["Rh", "1d", 0.5, 0.5, 0.5], ["Rh", "2h", 0.5, 0.5, 0.1021], ["Rh", "2h", 0.5, 0.5, 0.3015]], "relaxed_in": "r²SCAN", "starting_structure": "a calculated one from the Alexandria database"}, "values": {"mean_charges_e": {"Sc": 1.55, "Mg": 1.58, "Rh": -1.58}, "charges_of_unlike_sites_e": {"Rh1": -1.6, "Rh2": -1.51, "Rh3": -1.63}, "mean_basin_volumes_Å3": {"Sc": 9.7, "Mg": 5.2, "Rh": 24.1}}, "ground_state": {"method": "r²SCAN", "program": "our DFT code", "energy_above_hull_meV_per_atom": 16, "magnetic_order": "none"}, "run_times": {"this_property": ["Our DFT code, r²SCAN single point with Bader charges (10 atoms, 576 k-points): 22 s on 4 vCPUs (AMD EPYC)."]}}